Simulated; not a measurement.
{"formula": "VCl2", "space_group": "P-3m1", "property": "relaxed structure and ground state", "method": {"name": "r²SCAN-L", "program": "VASP 6.6.1", "in_general": "The crystal is relaxed with density functional theory in VASP, a plane-wave PAW code, using r²SCAN-L, a meta-GGA functional that takes the density's Laplacian in place of the orbitals' kinetic energy, with spin. DFT starts from a learned potential's guess (PET-MAD or PET-OMat) where that lies near the starting structure, and from the starting structure too where the guess goes far. A few collinear magnetic orders are tried wherever a moment survives, and the relaxation keeps the starting symmetry unless such an order lowers it. All this is at 0 K, for perfectly ordered crystals, without zero-point energy, spin–orbit coupling, a Hubbard U or long-range dispersion forces. VASP gives the energies, forces and stresses, and our own optimiser moves the atoms and the cell, with the stress corrected for the finite cutoff. With moments it converges badly in VASP at these settings. In our tests on 16 small magnets a tenth of its runs failed, and only four crystals had a result after four or more hours on 16 CPUs. Four elements that it doesn't take here converged in it to energies that seem too low by over 0.1 eV per atom, and a compound could do the same.", "caveats": ["In our tests this functional took one or more elements, which it isn't run on, to energies that seem too low by over 0.1 eV per atom. A compound could do the same."]}, "caution": "Some of these results are doubtful; see the notes after them.", "values": {"volume_Å3_per_atom": 21.99, "density_g_per_cm3": 3.07, "formation_energy_eV_per_atom": -1.558, "band_gap_eV": 2.2, "least_direct_gap_eV": 2.2, "magnetic_order": "antiferromagnetic", "net_spin_moment_μB_per_formula_unit": 0.0, "largest_atomic_spin_moment_μB": 2.4}, "structure": {"cell": {"a": 3.561, "c": 6.004}, "sites": [["V", "1a", 0, 0, 0], ["Cl", "2d", "1/3", "2/3", 0.2316]], "relaxed_in": "r²SCAN-L", "starting_structure": "a calculated one from the Materials Project", "before_relaxation": {"space_group": "P-3m1", "cell": {"a": 3.639, "c": 6.091}, "sites": [["V", "1a", 0, 0, 0], ["Cl", "2d", "1/3", "2/3", 0.2217]]}}, "measured": ["Measured at an unlisted temperature: a = 3.600 Å and c = 5.830 Å (Acta Chemica Scandinavica 13, 2146, 1959; COD 1528165). The relaxed volume is 0.8% larger. Only the cell is compared, since that entry's coordinates are uncertain."], "notes_on_the_results": {"notes": ["Relaxed VCl₂: space group P-3m1, 3 atoms in the primitive cell, 21.99 Å³ per atom, 3.07 g/cm³", "Neighbours: V has 6 Cl at 2.48 Å [VCl₆ octahedron]. Cl has 3 V at 2.48 Å. The shortest V–V distance is 3.56 Å.", "The strongest bonds, judged by their lengths, form layers, and the shortest contact between those is Cl–Cl at 3.82 Å.", "Formation energy: −1.558 eV per atom, from bcc V (space group Im-3m) and Cl₂ molecules.", "Magnetism: antiferromagnetic, with no net moment. Spins are opposed in 2/3 of the V–V pairs at 3.56 Å. The spins form (110) layers 1.8 Å apart, two up and two down. The moments within atomic spheres, whose radii are about 0.4 of each atom's shortest bond and so grow with it, are V ±2.40 μB.", "This is the lowest state found from nine collinear starts. On the structure relaxed from parallel spins, rougher runs with fewer k-points give the states these energies in meV per V, by the share of V–V pairs that are opposed: 2/3 at 3.64 Å, half at 5.89 Å and 2/3 at 6.30 Å, −40; this order (2/3 at 3.64 Å, none at 5.89 Å and 1/3 at 6.30 Å), −39; 2/3 at 3.64 Å, all at 5.89 Å and 1/3 at 6.30 Å, −39; 2/3 at 3.64 Å, none at 5.89 Å and 2/3 at 6.30 Å, −38; parallel, 0. With each relaxed and with the full k-points, this state lies 63 meV per V below parallel spins. The order that is lowest in the list ends 1.7 meV per V above this one. The list leaves out further states, from −38 up.", "By our own fit to the orders' energies, the V–V pairs at 3.64 Å favour opposed spins, yet this order has 1/3 of them parallel. So a non-collinear order, which this search leaves out, is likely to be lower on the undistorted crystal, although this order's distortion can make up for that.", "This order strains the crystal by up to 1.0% and shifts atoms by up to 0.05 Å, which is averaged out in the structure above.", "Band gap (r²SCAN-L): 2.20 eV, direct. That is in the zone of the magnetic cell, which is 4 times as large as the crystal's primitive cell and folds its bands."]}, "run_times": {"this_calculation": ["VASP, r²SCAN-L single point, 13 runs (light settings): from 60 s (3 atoms, 144 k-points, spin-polarised) to 11 min (12 atoms, 36 k-points, spin-polarised) on 4 vCPUs, summing to 54 min.", "VASP, r²SCAN-L single point, 2 runs (12 atoms, 48 k-points, spin-polarised, light settings): 3.1 to 5.2 min each on 16 vCPUs.", "The learned potential PET-OMat, finite-difference Hessian to precondition DFT's relaxation, 9 runs: from 8 s (3 atoms) to 11 s (12 atoms) on 4 vCPUs (AMD EPYC), summing to 90 s.", "VASP, r²SCAN-L relaxation, 2 runs (3 atoms, spin-polarised): 15 min (75 k-points, 7 steps) and 23 min (100 k-points, 4 steps) on 4 vCPUs (AMD EPYC).", "VASP, r²SCAN-L relaxation, 5 runs (spin-polarised): from 16 min (3 atoms, 320 k-points, 3 steps) to 88 min (12 atoms, 3×3×3 k-mesh, 8 steps) on 16 vCPUs (AMD EPYC), summing to 3.8 h.", "VASP, r²SCAN-L relaxation, 2 runs (12 atoms, 128 k-points, spin-polarised): 28 min (2 steps) and 50 min (3 steps) on 32 vCPUs (AMD EPYC).", "VASP, r²SCAN-L single point with band energies (12 atoms, 128 k-points, bands at 138 k-points, spin-polarised): 18 min on 32 vCPUs (AMD EPYC).", "Together these used 121 vCPU-hours."]}}